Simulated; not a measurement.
{"material": "amorphous SiO₂/largely crystalline HfO₂ with an oxide layer of 50% Hg and 50% Sc", "family": "dipole layers between amorphous silica and largely crystalline hafnia", "design": {"dopant": "Sc", "codopant": "Hg", "share": 50}, "added_cations_1e14_per_cm2": {"Hg": 3.63, "Sc": 3.63}, "method": "Learned potentials made this structure. NEP89 quenched the two films, and PET-MAD relaxed them, and then, with every mass set to 25 u, melted the middle of the stack at 5000 K, held it at 3200 K for 4.5 ps, cooled it to 1400 K in 9 ps and then to 100 K, and relaxed it. r²SCAN at 500 eV (PAW, Γ point, dipole correction) then relaxed it for up to 12 steps, towards 0.12 eV/Å. Atoms tagged 0 stayed where the potentials put them, and those tagged 2 moved as one body. The undoped stacks' and crystalline oxides' values were calculated beforehand in the DFT code, with the same PAW files. A threshold shift is the vacuum step of a blank, which is the same stack with a layer of HfO₂, less this stack's.", "check_against_measurements": "This method missed its check: for six elements, differences between mean shifts were 0.32 V off, where 0.25 was allowed and predicting no change gives 0.44. That supports a large change's direction, and not its size. The other quantities are unchecked. No measured shift was compared for Hg. Measured with Sc alone, in other stacks: −0.05 V for a whole film of its oxide, with fixed charge taken out (Adachi et al., ECS Transactions 11(4), 157, 2007).", "limits": "There is no silicon channel, gate metal or fixed charge, and the layer was put at the interface by hand. The potentials have no explicit long-range electrostatics. PET-MAD's energies favour large dipoles more than r²SCAN's do, so it probably exaggerates differences between layers. The slab's free faces can set its gap. The melt's height is fixed by an assumed volume for each oxide, which the added thickness mostly repeats.", "note": "This is one small glass. Its step scatters from glass to glass by 0.6 to 1.2 V, depending on the layer, so only the mean of many is a prediction. A state's shares are as the DFT code divides it among the atoms, and another division would give other shares.", "zero_of_the_shifts": "The blank only adds HfO₂ to HfO₂, which should shift nothing, yet its vacuum step lies 0.26 ± 0.05 V from that of the stack with no layer, for an unknown cause. So the zero of these shifts is unsure by about that much, and those from the blank were mostly more negative than the measured ones.", "r2SCAN": {"vacuum_step_hafnia_less_silica_eV": -1.364, "slab_gap_eV": 0.486, "highest_filled_state_shares": {"O": 0.95, "Si": 0.0, "Hf": 0.05, "Sc": 0.0, "Hg": 0.0}, "lowest_empty_state_shares": {"O": 0.46, "Si": 0.0, "Hf": 0.01, "Sc": 0.01, "Hg": 0.52}, "threshold_shift_V": -0.316, "largest_force_left_eV_per_angstrom": 0.551, "dopants": {"Hg": {"effective_coordination_number": 2.27, "oxygen_bond_angstrom": 2.075, "share_of_its_oxygens_on_Si": 0.5, "share_of_its_oxygens_on_Hf": 0.5}, "Sc": {"effective_coordination_number": 4.7, "oxygen_bond_angstrom": 2.043, "share_of_its_oxygens_on_Si": 0.4, "share_of_its_oxygens_on_Hf": 0.67}}, "Si_O_Si_bridges": 42, "oxygens_on_one_Si": 12, "O_O_bonds": 0}, "structure_from_the_learned_potentials": {"cell_angstrom": [10.5, 10.5, 29.0], "elements": "O O Si O O Si O Si Si O O O Si O O O O O O O O O O Si O O O O O Si Si O Si Si O O O O Si O O O O Si Si O Si Si Si O O Si Si O Si O O O Si O O O Si O Si O O Si O O O Si O O Hf O O O Hf O Hf O O O O O O Hf O O Hf O O O O O Hf O Hf O Hf O Hf O Hf Hf O Hf Hf Hf O Hf O O Hf O O Hf O Hf O Hf O O O O O O O O Hf Hf O Hf O O O O Hf O Hf O O O O Sc Hg O O O O Sc Sc Hg O Sc O Hg O O O Hg", "tags": "101110010000011110111100011001100101111000100010100000101101001000011010121221211211122112111121122211222212222121212122112212211112111222211212111111111111111111", "positions_angstrom": [[6.786, 6.969, 11.215], [4.267, 9.809, 8.769], [7.009, 10.5, 11.706], [10.165, 2.79, 13.459], [8.077, 9.397, 11.124], [1.011, 0.326, 6.722], [6.202, 9.382, 6.849], [8.632, 7.693, 14.541], [4.406, 6.244, 7.191], [1.91, 1.123, 5.621], [3.037, 5.492, 7.581], [6.726, 3.792, 5.161], [10.164, 8.204, 6.609], [1.112, 6.419, 9.932], [8.323, 8.571, 15.82], [8.679, 6.081, 14.895], [8.699, 3.224, 11.442], [7.624, 4.59, 7.579], [0.579, 5.594, 13.551], [0.05, 9.729, 18.283], [3.273, 0.364, 10.902], [5.574, 9.746, 11.33], [8.337, 10.475, 7.839], [10.288, 6.881, 9.151], [7.386, 8.302, 8.888], [2.053, 3.993, 9.354], [0.335, 1.475, 11.307], [5.408, 3.419, 7.443], [9.9, 5.67, 8.145], [0.951, 7.115, 13.887], [6.303, 6.825, 12.794], [10.489, 1.35, 7.427], [3.357, 1.663, 6.147], [1.706, 5.042, 10.556], [8.288, 2.269, 6.508], [0.659, 4.159, 11.388], [2.981, 5.618, 11.403], [5.554, 8.204, 17.247], [7.814, 7.957, 10.424], [9.252, 4.658, 5.657], [2.946, 2.609, 7.428], [0.332, 9.541, 5.996], [3.545, 8.189, 10.7], [2.288, 4.052, 7.757], [7.985, 3.82, 6.189], [8.599, 2.178, 9.143], [7.661, 2.651, 10.361], [4.647, 9.438, 7.228], [4.227, 9.645, 10.396], [0.233, 6.815, 5.974], [1.908, 10.267, 7.946], [6.268, 4.406, 8.432], [8.918, 1.454, 7.746], [4.84, 5.424, 5.825], [1.739, 5.712, 16.327], [10.433, 8.205, 8.223], [2.083, 7.68, 12.842], [6.593, 3.792, 9.877], [7.622, 9.087, 7.503], [9.201, 7.133, 10.304], [4.16, 0.255, 6.375], [5.475, 5.844, 8.399], [10.269, 2.886, 11.835], [4.175, 7.852, 6.981], [10.364, 5.351, 6.613], [8.543, 8.26, 6.45], [1.026, 4.237, 6.756], [3.332, 7.145, 11.932], [1.951, 10.353, 14.578], [4.233, 2.712, 5.231], [6.833, 1.362, 10.813], [5.255, 3.833, 5.846], [10.283, 1.188, 15.774], [6.664, 0.771, 23.778], [6.696, 2.746, 19.776], [6.667, 4.27, 23.788], [1.413, 0.769, 23.779], [5.437, 3.82, 16.04], [2.708, 9.511, 23.41], [3.28, 9.546, 18.311], [4.158, 7.617, 18.467], [9.434, 2.518, 22.019], [5.282, 2.73, 18.297], [8.018, 7.514, 19.553], [5.558, 4.314, 20.272], [9.106, 7.77, 23.831], [6.712, 6.017, 21.827], [9.381, 4.388, 18.381], [5.061, 5.74, 18.151], [6.709, 9.52, 21.821], [1.434, 6.003, 19.648], [0.067, 0.672, 20.26], [2.573, 7.699, 19.87], [5.329, 7.5, 20.093], [6.713, 2.527, 21.825], [10.358, 6.06, 18.536], [1.628, 9.56, 19.66], [1.461, 6.015, 21.827], [2.711, 2.514, 23.413], [6.665, 7.772, 23.78], [9.018, 9.122, 19.753], [6.374, 5.46, 13.647], [7.96, 9.517, 23.405], [4.181, 9.513, 22.019], [0.047, 0.768, 22.305], [7.961, 2.516, 23.409], [5.398, 0.514, 16.945], [7.961, 6.017, 23.412], [2.71, 6.012, 23.414], [0.046, 7.767, 22.306], [3.854, 7.764, 23.837], [3.932, 4.2, 17.594], [3.859, 4.263, 23.839], [7.956, 2.402, 18.151], [5.295, 7.765, 22.309], [2.639, 0.875, 19.946], [4.183, 6.015, 22.026], [9.462, 0.908, 17.53], [1.412, 7.764, 23.782], [0.05, 4.268, 22.309], [7.973, 10.18, 18.448], [4.254, 0.833, 18.588], [9.105, 0.765, 23.83], [9.432, 9.519, 22.013], [2.446, 6.284, 17.728], [3.853, 0.759, 23.832], [1.463, 2.524, 21.826], [2.622, 4.234, 19.298], [0.251, 4.194, 20.219], [2.841, 2.207, 17.73], [6.981, 5.004, 15.553], [5.3, 4.267, 22.313], [7.68, 5.283, 17.502], [1.467, 2.542, 19.629], [8.053, 4.381, 19.899], [4.186, 2.517, 22.025], [1.459, 9.516, 21.823], [9.109, 4.266, 23.833], [5.295, 0.765, 22.307], [7.857, 0.786, 16.062], [6.706, 5.994, 19.506], [1.416, 4.267, 23.787], [5.554, 0.959, 20.134], [9.433, 6.018, 22.023], [0.363, 4.8, 16.386], [9.953, 4.474, 14.642], [3.668, 3.225, 13.571], [1.589, 7.038, 15.398], [2.891, 4.631, 15.923], [10.09, 8.032, 13.85], [7.322, 7.869, 13.54], [6.901, 9.515, 16.826], [6.508, 2.17, 16.653], [2.228, 1.218, 16.004], [4.7, 7.168, 12.791], [8.829, 1.404, 14.424], [0.028, 2.573, 18.204], [1.225, 0.667, 9.667], [0.155, 8.0, 20.259], [7.508, 0.484, 13.151], [8.074, 3.387, 15.23], [2.651, 0.248, 12.813]]}, "structure_after_r2SCAN": {"cell_angstrom": [10.5, 10.5, 29.0], "elements": "O O Si O O Si O Si Si O O O Si O O O O O O O O O O Si O O O O O Si Si O Si Si O O O O Si O O O O Si Si O Si Si Si O O Si Si O Si O O O Si O O O Si O Si O O Si O O O Si O O Hf O O O Hf O Hf O O O O O O Hf O O Hf O O O O O Hf O Hf O Hf O Hf O Hf Hf O Hf Hf Hf O Hf O O Hf O O Hf O Hf O Hf O O O O O O O O Hf Hf O Hf O O O O Hf O Hf O O O O Sc Hg O O O O Sc Sc Hg O Sc O Hg O O O Hg", "tags": "101110010000011110111100011001100101111000100010100000101101001000011010121221211211122112111121122211222212222121212122112212211112111222211212111111111111111111", "positions_angstrom": [[6.707, 7.018, 11.182], [4.267, 9.809, 8.769], [6.996, 10.489, 11.707], [10.157, 2.681, 13.479], [8.07, 9.392, 11.138], [1.011, 0.326, 6.722], [6.202, 9.382, 6.849], [8.404, 7.708, 14.586], [4.406, 6.244, 7.191], [1.91, 1.123, 5.621], [3.037, 5.492, 7.581], [6.726, 3.792, 5.161], [10.164, 8.204, 6.609], [1.073, 6.389, 9.973], [8.02, 8.488, 15.913], [8.465, 6.069, 14.839], [8.755, 3.252, 11.423], [7.624, 4.59, 7.579], [0.37, 5.708, 13.398], [-0.476, 9.605, 18.336], [3.35, 0.518, 10.86], [5.564, 9.752, 11.312], [8.337, 10.475, 7.839], [10.288, 6.881, 9.151], [7.386, 8.302, 8.888], [2.055, 4.01, 9.36], [0.296, 1.398, 11.289], [5.408, 3.419, 7.443], [9.9, 5.67, 8.145], [0.755, 7.198, 13.824], [6.152, 6.898, 12.729], [10.489, 1.35, 7.427], [3.357, 1.663, 6.147], [1.708, 5.028, 10.586], [8.288, 2.269, 6.508], [0.799, 4.039, 11.484], [2.94, 5.697, 11.439], [5.021, 8.312, 17.233], [7.797, 7.961, 10.417], [9.252, 4.658, 5.657], [2.946, 2.609, 7.428], [0.332, 9.541, 5.996], [3.398, 8.322, 10.72], [2.288, 4.052, 7.757], [7.985, 3.82, 6.189], [8.599, 2.178, 9.143], [7.682, 2.663, 10.367], [4.647, 9.438, 7.228], [4.209, 9.708, 10.391], [0.233, 6.815, 5.974], [1.908, 10.267, 7.946], [6.268, 4.406, 8.432], [8.918, 1.454, 7.746], [4.84, 5.424, 5.825], [1.545, 5.737, 16.233], [10.433, 8.205, 8.223], [1.906, 7.785, 12.805], [6.604, 3.792, 9.88], [7.622, 9.087, 7.503], [9.18, 7.128, 10.299], [4.16, 0.255, 6.375], [5.475, 5.844, 8.399], [10.291, 2.819, 11.852], [4.175, 7.852, 6.981], [10.364, 5.351, 6.613], [8.543, 8.26, 6.45], [1.026, 4.237, 6.756], [3.191, 7.254, 11.931], [1.444, 10.627, 14.272], [4.233, 2.712, 5.231], [6.868, 1.376, 10.849], [5.255, 3.833, 5.846], [10.023, 0.976, 15.954], [6.051, 0.749, 23.751], [6.125, 2.701, 19.771], [6.054, 4.248, 23.761], [0.8, 0.747, 23.752], [5.224, 3.627, 15.708], [2.095, 9.489, 23.383], [2.721, 9.546, 18.23], [3.656, 7.65, 18.435], [8.821, 2.497, 21.992], [4.838, 2.726, 18.172], [7.471, 7.391, 19.393], [4.875, 4.241, 20.191], [8.492, 7.749, 23.804], [6.099, 5.995, 21.799], [8.787, 4.286, 18.44], [4.651, 5.793, 18.12], [6.096, 9.498, 21.794], [0.805, 6.044, 19.603], [-0.504, 0.775, 20.165], [2.015, 7.709, 19.808], [4.761, 7.519, 20.097], [6.1, 2.505, 21.797], [9.86, 5.919, 18.324], [1.107, 9.535, 19.648], [0.848, 5.993, 21.799], [2.098, 2.492, 23.385], [6.052, 7.75, 23.753], [8.424, 8.985, 19.724], [6.176, 5.477, 13.489], [7.347, 9.495, 23.378], [3.568, 9.491, 21.992], [-0.566, 0.746, 22.278], [7.348, 2.495, 23.382], [4.992, 0.516, 16.862], [7.348, 5.996, 23.384], [2.096, 5.99, 23.387], [-0.567, 7.746, 22.278], [3.241, 7.743, 23.81], [3.483, 4.214, 17.917], [3.246, 4.241, 23.811], [7.498, 2.304, 18.263], [4.682, 7.743, 22.282], [2.097, 0.884, 19.826], [3.57, 5.993, 21.999], [9.032, 0.834, 17.674], [0.799, 7.742, 23.754], [-0.564, 4.246, 22.282], [7.46, 10.116, 18.445], [3.735, 0.794, 18.455], [8.492, 0.743, 23.803], [8.819, 9.497, 21.986], [2.01, 6.27, 17.737], [3.24, 0.738, 23.805], [0.85, 2.502, 21.798], [2.065, 4.214, 19.335], [-0.35, 4.202, 20.194], [2.389, 2.217, 17.576], [6.83, 4.872, 15.324], [4.687, 4.245, 22.286], [7.241, 5.001, 17.282], [0.862, 2.502, 19.671], [7.423, 4.374, 19.897], [3.572, 2.495, 21.998], [0.846, 9.494, 21.796], [8.496, 4.244, 23.805], [4.682, 0.743, 22.28], [7.566, 0.77, 16.084], [6.086, 5.992, 19.627], [0.803, 4.245, 23.76], [4.951, 0.952, 20.054], [8.82, 5.996, 21.995], [0.291, 4.74, 16.088], [9.784, 4.496, 14.445], [3.464, 3.145, 14.538], [1.476, 7.066, 15.307], [2.846, 4.74, 15.998], [9.883, 8.092, 13.946], [7.141, 7.915, 13.541], [6.482, 9.458, 16.748], [6.174, 2.092, 16.654], [1.722, 1.356, 15.811], [4.569, 7.324, 12.777], [8.687, 1.36, 14.475], [-0.455, 2.608, 18.138], [1.173, 0.61, 9.644], [-0.423, 7.874, 20.22], [7.442, 0.451, 13.18], [7.976, 3.315, 15.006], [2.454, 0.415, 12.649]]}, "run_times": ["melt and quench of 2 cells with the learned potential PET-MAD, 64 runs (162 atoms): 2,800 to 8,957 s each on 4 vCPUs (AMD EPYC, Intel Xeon).", "r²SCAN relaxation, 122 runs (162 atoms): 133 to 1,452 s each on 16 vCPUs (AMD EPYC, Intel Xeon).", "HSE06 single point, 2 runs (162 atoms): 422 to 810 s each on 16 vCPUs (AMD EPYC, Intel Xeon)."]}